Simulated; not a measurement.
{"formula": "DyPdTl", "space_group": "P-62m", "property": "plasma frequency and Fermi velocity", "method": {"name": "r²SCAN", "program": "Our DFT code and BoltzTraP2 26.3.1", "known_error": "In our tests on 28 metals, its plasma frequencies missed the measured ones by 13% in the median and were mostly too high, most of all in the magnets Fe and FeSn, at 1.7 and 2.6 times the measured."}, "notes": ["BoltzTraP2 interpolated the bands from 1525 irreducible k-points. The sums over the Fermi surface are at 300 K, without spin–orbit coupling. The plasma frequency is Drude's, unscreened. All electrons are taken to have one mean free path λ, which isn't calculated. Correlations that make electrons heavier are left out.", "The remaining notes are on the crystal's structure and ground state.", "Dy is calculated as trivalent, with its 4f electrons held in the core, so their moment and levels are left out. Its PAW file is pslibrary's, regenerated with an added f projector that was set by agreement with VASP.", "The ground state's values with spin–orbit coupling are our DFT code's without it, plus the changes that VASP finds in r²SCAN, since our DFT code can't add it with our PAW files that hold 4f electrons in the core."], "caution": "The crystal's structure or ground state is in some doubt; see the notes after the results.", "values": {"plasma_frequency_eV": 3.57, "rms_fermi_velocity_1e5_m_per_s": 3.57, "resistivity_times_mean_free_path_1e-16_ohm_m2": 17.8, "lowest_plasma_frequency_eV": 2.69, "highest_plasma_frequency_eV": 4.88, "resistivity_times_mean_free_path_along_best_axis_1e-16_ohm_m2": 9.55, "resistivity_times_mean_free_path_along_worst_axis_1e-16_ohm_m2": 31.6}, "structure": {"cell": {"a": 7.791, "c": 3.755}, "sites": [["Dy", "3f", 0.4027, 0, 0], ["Pd", "1a", 0, 0, 0], ["Pd", "2d", "1/3", "2/3", 0.5], ["Tl", "3g", 0.7319, 0, 0.5]], "relaxed_in": "r²SCAN", "starting_structure": "a measured one from the Crystallography Open Database"}, "ground_state": {"method": "r²SCAN", "program": "our DFT code", "energy_above_hull_meV_per_atom": 0, "magnetic_order_without_4f_moments": "none"}, "notes_on_the_results": {"notes": ["The plasma frequency is 2.69 eV in the ab plane and 4.88 along c, with a root mean square of 3.57. On their own k-mesh, these sums have 0.84 states per eV and atom at the Fermi level.", "The resistivity times λ is 31.6 × 10⁻¹⁶ Ω m² in the ab plane and 9.55 along c, with a harmonic mean of 17.8.", "The remaining notes are on the crystal's structure and ground state.", "Learned potentials relaxed some other structures of this formula and put them higher, and DFT didn't calculate them, so one may still be lower."]}, "run_times": {"this_property": ["Our DFT code, r²SCAN single point with band energies (9 atoms, 275 k-points, bands at 49 k-points): 18 s on 4 vCPUs (AMD EPYC).", "Our DFT code, r²SCAN single point with band energies, 8 runs (9 atoms, 275 k-points): from 13 s (bands at 120 k-points) to 74 s (bands at 1,525 k-points) on 16 vCPUs (AMD EPYC), summing to 3.7 min.", "BoltzTraP2, band interpolation and Boltzmann transport, 5 runs (9 atoms, 6 bands): from 5 s (49 irreducible k-points) to 23 s (1,525 irreducible k-points) on 4 vCPUs (AMD EPYC), summing to 47 s.", "Together these used 63 vCPU-minutes."]}}